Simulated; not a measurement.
{"formula": "CsRbMgF4", "space_group": "I4mm", "property": "electric field gradients and quadrupole couplings", "method": {"name": "r²SCAN", "program": "dft", "known_error": "In our tests on 74 crystals, 83 quadrupole couplings of various elements lay typically 10% from the measured ones, and within 25% four times in five, though small ones can be far off."}, "notes": ["The gradients are for atoms at rest. Vzz is the tensor's principal value of largest size. A coupling is the size of eQVzz/h, for the isotope's tabulated quadrupole moment Q (Stone, IAEA, INDC(NDS)-0833, 2021). A site's number counts its element's sites in the structure's order.", "The remaining notes are on the crystal's structure and ground state.", "The gap of a halide in r²SCAN is typically 25 to 35% too narrow, by our tests."], "values": {"sites": {"Cs": {"Vzz_1e21_V_per_m2": 1.36, "asymmetry": 0.0, "isotope": "133Cs", "quadrupole_coupling_size_MHz": 0.113, "highest_NQR_line_MHz": 0.024}, "Rb": {"Vzz_1e21_V_per_m2": 2.41, "asymmetry": 0.0, "isotope": "87Rb", "quadrupole_coupling_size_MHz": 7.78, "highest_NQR_line_MHz": 3.89}, "Mg": {"Vzz_1e21_V_per_m2": -1.29, "asymmetry": 0.0, "Vzz_axis": "along c (towards a neighbouring F)", "isotope": "25Mg", "quadrupole_coupling_size_MHz": 6.2, "highest_NQR_line_MHz": 1.86}, "F1": {"Vzz_1e21_V_per_m2": 3.57, "asymmetry": 0.0}, "F2": {"Vzz_1e21_V_per_m2": 2.03, "asymmetry": 0.0}, "F3": {"Vzz_1e21_V_per_m2": 4.93, "asymmetry": 0.07}}}, "structure": {"cell": {"a": 4.117, "c": 14.399}, "sites": [["Cs", "2a", 0, 0, 0], ["Rb", "2a", 0, 0, 0.2964], ["Mg", "2a", 0, 0, 0.656], ["F", "2a", 0, 0, 0.5184], ["F", "2a", 0, 0, 0.7933], ["F", "4b", 0, 0.5, 0.1576]], "relaxed_in": "r²SCAN", "starting_structure": "a calculated one from the Alexandria database"}, "ground_state": {"method": "r²SCAN", "program": "dft", "energy_above_hull_meV_per_atom": 9, "magnetic_order": "none"}, "run_times": {"this_property": ["r²SCAN single point with electric field gradients (7 atoms, 400 k-points): 12 s on 4 vCPUs (Intel Xeon)."]}}